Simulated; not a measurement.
{"formula": "TiVBi", "space_group": "I4/mmm", "property": "orbital make-up of the electronic states", "method": {"name": "r²SCAN+rVV10, with Löwdin's projections of the states", "program": "our DFT code", "known_error": "In our tests on 61 crystals, our DFT code and VASP agreed within 0.05 eV on a centre and 1 point on a share nine times in ten, but another choice of orbitals often changes a share by 10 to 60% of itself, and typically moves a centre by 0.1 eV, or by 0.3 for an early metal's d and 0.7 for a metal's p."}, "notes": ["Our DFT code projects the states on free atoms' orbitals, made orthogonal by Löwdin's method, and our own script averages over energy, so counts and shares are approximate.", "A shell's centre is the mean energy of the middle 80% of its filled states, over all its element's atoms, and its marks are the means around their 10% and 90% points. Its count includes its share of the bonds, so a formally empty shell has one too.", "Energies are from the Fermi level, and states are counted down to −17 eV. A shell may have gaps between its marks, so its centre is a mean and needn't be a level. Weight in a distant band can pull a mark far out, and the centre too.", "Densities of states are of both spins, and are converged to about 5%, except beside narrow peaks and in dips. Those at the Fermi level are averaged over about 0.1 eV, so beside a steep edge they take in its tail.", "The rest of the states lies in shells that aren't named, such as most elements' outer s, or in no orbital, as between the atoms. Most metals' empty p shells aren't projected on, so their neighbours' counts and shares take in part of that weight.", "These states are calculated without spin–orbit coupling, which would split Bi 6p.", "The remaining notes are on the crystal's structure and ground state.", "r²SCAN+rVV10 can give a metal moments that are too large, or that the real one lacks, and can choose the wrong order."], "values": {"filled_shells": {"Ti 3d": {"electrons_per_atom": 2.9, "centre_eV": -1.53, "lower_mark_eV": -3.4, "upper_mark_eV": -0.3}, "V 3d": {"electrons_per_atom": 3.9, "centre_eV": -1.57, "lower_mark_eV": -2.7, "upper_mark_eV": -0.6}, "Bi 6s": {"electrons_per_atom": 1.8, "centre_eV": -10.86, "lower_mark_eV": -12.3, "upper_mark_eV": -5.6}, "Bi 6p": {"electrons_per_atom": 3.4, "centre_eV": -2.74, "lower_mark_eV": -5.5, "upper_mark_eV": -0.7}}, "states_at_the_fermi_level_per_eV_per_atom": 0.72, "mean_states_per_eV_per_atom_in_ranges_from_the_fermi_level": {"−1.5 to 0 eV": 1.07, "−0.3 to 0 eV": 0.79, "0 to 0.3 eV": 0.84, "0 to 1.5 eV": 0.9}, "shares_at_the_fermi_level_percent": {"Ti 3d": 47, "V 3d": 32, "Bi 6p": 14, "Bi 6s": 1, "the rest": 6}, "states_at_the_fermi_level_per_eV_per_atom_of_its_element": {"Ti 3d": 1.01, "V 3d": 0.7, "Bi 6s": 0.026, "Bi 6p": 0.29}}, "structure": {"cell": {"a": 3.369, "c": 22.9}, "sites": [["Ti", "4e", 0, 0, 0.1623], ["V", "4e", 0, 0, 0.2781], ["Bi", "4e", 0, 0, 0.4175]], "relaxed_in": "r²SCAN+rVV10", "starting_structure": "a calculated one from the Alexandria database"}, "ground_state": {"method": "r²SCAN+rVV10", "program": "our DFT code", "energy_above_hull_meV_per_atom": 112, "magnetic_order": "antiferromagnetic"}, "notes_on_the_results": {"notes": ["Within 1.5 eV of the Fermi level the density of states, per eV and atom and averaged over about 0.1 eV, is highest (1.86) at the lower end of that range. Within 1.5 eV of the Fermi level it is lowest (0.56) at −0.40 eV."]}, "run_times": {"this_property": ["Our DFT code, r²SCAN+rVV10 single point with density of states (12 atoms, 363 k-points, 1,083-point k-mesh for the density of states, spin-polarised): 56 s on 16 vCPUs (Intel Xeon)."]}}